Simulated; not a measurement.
{"formula": "KCr3O8", "space_group": "C2/m", "property": "electric field gradients and quadrupole couplings", "method": {"name": "r²SCAN+U (U = 1 eV on Cr)", "program": "dft", "known_error": "In our tests on 74 crystals, none a known magnet or with a U, 83 quadrupole couplings lay typically 10% from the measured ones, but small ones can be far off, and in four salts with nearly degenerate d orbitals Fe's Mössbauer splittings were mostly 1.6 to 3 times too large."}, "notes": ["The gradients are for atoms at rest. Vzz is the tensor's principal value of largest size. A coupling is the size of eQVzz/h, for the isotope's tabulated quadrupole moment Q (Stone, IAEA, INDC(NDS)-0833, 2021). A site's number counts its element's sites in the structure's order.", "The gradients are those of the magnetic state, whose order, uneven filling of the orbitals or slight distortion can give a site a gradient or an asymmetry that the structure's symmetry forbids. Where it makes a site's atoms differ, the largest is given. An NQR line leaves out the hyperfine field of that order, which would split it.", "The remaining notes are on the crystal's structure and ground state.", "In our tests on oxides, the gap in r²SCAN with a U missed measured ones by 0.5 eV on average, and was about as often too wide as too narrow.", "r²SCAN+U can choose the wrong magnetic order, or give one to a crystal that really has none."], "caution": "Some of these results are doubtful; see the notes after them.", "structure": {"cell": {"a": 8.557, "b": 5.449, "c": 7.655, "beta": 95.12}, "sites": [["K", "2a", 0, 0, 0], ["Cr", "2c", 0, 0, 0.5], ["Cr", "4i", 0.374, 0, 0.7043], ["O", "4i", 0.2258, 0, 0.5537], ["O", "4i", 0.3167, 0, 0.897], ["O", "8j", 0.0179, 0.2489, 0.3183]], "relaxed_in": "r²SCAN+U (U = 1 eV on Cr)", "starting_structure": "a measured one from the Crystallography Open Database"}, "values": {"sites": {"K": {"Vzz_1e21_V_per_m2": -2.34, "asymmetry": 0.03, "Vzz_axis": "at 34° to its shortest bond (to O)", "isotope": "39K", "quadrupole_coupling_size_MHz": 3.41, "highest_NQR_line_MHz": 1.7}, "Cr1": {"Vzz_1e21_V_per_m2": -0.49, "asymmetry": 0.38, "isotope": "53Cr", "quadrupole_coupling_size_MHz": 1.79, "highest_NQR_line_MHz": 0.917}, "Cr2": {"Vzz_1e21_V_per_m2": 1.11, "asymmetry": 0.07, "isotope": "53Cr", "quadrupole_coupling_size_MHz": 4.02, "highest_NQR_line_MHz": 2.01}, "O1": {"Vzz_1e21_V_per_m2": 3.91, "asymmetry": 0.86, "isotope": "17O", "quadrupole_coupling_size_MHz": 2.42, "highest_NQR_line_MHz": 0.655}, "O2": {"Vzz_1e21_V_per_m2": 2.13, "asymmetry": 0.43, "isotope": "17O", "quadrupole_coupling_size_MHz": 1.32, "highest_NQR_line_MHz": 0.383}, "O3": {"Vzz_1e21_V_per_m2": 5.45, "asymmetry": 0.35, "isotope": "17O", "quadrupole_coupling_size_MHz": 3.37, "highest_NQR_line_MHz": 0.989}}}, "ground_state": {"method": "r²SCAN+U", "program": "dft", "energy_above_hull_meV_per_atom": 0, "magnetic_order": "antiferromagnetic"}, "notes_on_the_results": {"notes": ["Where the asymmetry is near 1, Vzz's sign and axis say little."]}, "run_times": {"this_property": ["r²SCAN+U single point with electric field gradients (24 atoms, 120 k-points, spin-polarised): 29 s on 16 vCPUs (AMD EPYC)."]}}